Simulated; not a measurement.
{"formula": "Mn3Ga", "space_group": "Fm-3m", "property": "relaxed structure and formation energy", "method": {"name": "r²SCAN", "program": "dft", "known_error": "On magnetic metals in our tests, it missed measured formation enthalpies by 0.08 eV per atom and volumes by 2% on average. Its competing phases and elements may have used any of our builds. Put on one zero, their energies agreed within 0.13 meV per atom in nine of ten, but about one magnetic run in fifty ended in another state."}, "notes": ["A learned potential took the relaxation's first steps, and DFT finished it. No distortion of lower symmetry was looked for, except any that an order of spins or orbitals brings, so the crystal may be unstable against one.", "The hull is built from a list of measured and predicted phases of these elements, in the same method. Most of those were relaxed by a learned potential and then loosely by DFT, which in a few left the potential's cell as it was.", "In our tests the cohesive energies of 22 transition metals missed by 0.4 eV per atom on average, and a compound carries its elements' errors in proportion.", "The states at the Fermi level are averaged over about 0.1 eV.", "A label such as Mn1 counts that element's sites, in the structure's order.", "The formation energy is relative to antiferromagnetic δ-Mn (lower in r²SCAN than its usual form) and α-Ga.", "r²SCAN can give a metal moments that are too large, or that the real one lacks, and can choose the wrong order.", "r²SCAN's large moments on Mn made several metals' volumes over 5% too large in our tests."], "structure": {"cell": {"a": 6.157}, "sites": [["Mn", "4a", 0, 0, 0], ["Mn", "8c", 0.25, 0.25, 0.25], ["Ga", "4b", 0.5, 0.5, 0.5]], "relaxed_in": "r²SCAN", "before_relaxation": {"source": "a calculated one from the Materials Project", "space_group": "Fm-3m", "cell": {"a": 5.76}, "sites": [["Mn", "4a", 0, 0, 0], ["Mn", "8c", 0.25, 0.25, 0.25], ["Ga", "4b", 0.5, 0.5, 0.5]]}}, "values": {"formation_energy_eV_per_atom": -0.158, "energy_above_hull_meV_per_atom": 15, "cohesive_energy_eV_per_atom": 3.29, "band_gap_eV": 0.0, "states_at_fermi_level_per_eV_per_atom": 0.58, "unenhanced_sommerfeld_coefficient_mJ_per_K2_per_mol_of_atoms": 1.36, "density_g_per_cm3": 6.67, "volume_Å3_per_atom": 14.59, "magnetic_order": "ferrimagnetic", "kind_of_order_is_decided_in_this_method": true, "net_moment_μB_per_formula_unit": 3.8, "dimensions_of_bonding": 3, "is_polar": false, "nearest_neighbours_Å": {"Mn–Ga": 2.67, "Mn–Mn": 2.67}, "neighbours": {"Mn1": "8 Mn at 2.67 Å and 6 Ga at 3.08 Å", "Mn2": "4 Ga at 2.67 Å and 10 Mn (4 at 2.67 and 6 at 3.08 Å)", "Ga": "14 Mn (8 at 2.67 and 6 at 3.08 Å)"}, "lowest_mixture_of_other_formulas": [{"formula": "Mn2Ga", "space_group": "P3m1", "share_of_atoms": 0.75, "formation_energy_eV_per_atom": -0.176, "structure_is_by_analogy": true}, {"formula": "Mn", "share_of_atoms": 0.25}], "energy_above_that_mixture_meV_per_atom": -26}, "measured": ["Measured on Mn3Ga (tetragonal DO22, I4/mmm): Sommerfeld coefficient 4.75 mJ/(K²·mol of atoms) (polycrystal, fit below 5 K, low-temperature specific heat).", "Measured on Mn3Ga (tetragonal DO22, I4/mmm): band gap 0 eV (a metal, no gap).", "Measured on Mn3Ga (tetragonal, I4/mmm): density 7184 kg/m³ (300 K, from X-ray cell).", "Measured on Mn3Ga (cubic D0_3, Fm-3m): saturation moment per atom 0.133 μB (film, 300 K, on V-buffered MgO, possible atomic disorder)."], "notes_on_the_results": {"notes": ["The crystal lies 15 meV per atom above another structure of this formula, one from the Materials Project in space group I4/mmm. That structure has a formation energy of −0.172 eV per atom and 13.3 Å³ per atom, and is listed with 4 atoms in its primitive cell. On its own mesh of k-points, that structure's gap is zero in r²SCAN.", "Another structure of this formula, one from the Materials Project in space group P6_3/mmc, lies 5 meV per atom above the crystal, which counts as a tie, and has nearly the same volume."]}, "run_times": {"relaxation_and_ground_state": ["The learned potential PET-OMat, first guess at the structure, which DFT may not use (4 atoms): 8 s on 4 vCPUs (AMD EPYC).", "r²SCAN single point, 22 runs (spin-polarised): from 5 s (4 atoms, 1,024 k-points, light settings) to 21 s (8 atoms, 512 k-points, light settings) on 4 vCPUs (AMD EPYC), summing to 3.5 min.", "r²SCAN relaxation, 3 runs (4 atoms, 9×9×9 k-mesh, spin-polarised): from 8 s (5 steps) to 16 s (9 steps) on 4 vCPUs (AMD EPYC), summing to 36 s.", "r²SCAN relaxation, 3 runs (spin-polarised): from 8 s (4 atoms, 15×15×15 k-mesh, 5 steps) to 12 s (4 atoms, 16×16×16 k-mesh, 5 steps) on 16 vCPUs (AMD EPYC), summing to 29 s.", "r²SCAN single point with band energies (4 atoms, 15×15×15 k-mesh, bands at 132 k-points, spin-polarised): 13 s on 4 vCPUs (AMD EPYC).", "Together these used 25 vCPU-minutes."]}}